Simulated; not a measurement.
{"formula": "BaBPO5", "space_group": "P3_221", "property": "point defect", "of": {"defect": "F on O's site", "site": ["O", "6c", 0.1433, 0.5702, 0.7006]}, "method": {"name": "r²SCAN supercell at one k-point, searched from several starting structures in PBEsol, corrected for its size, and set against HSE06's band edges", "program": "VASP 6.6.1, with our DFT code for the band edges and the permittivity, and pydefect 0.10.1 for the correction"}, "notes": ["Charges from +1 to −3 were calculated, in a supercell of 72 atoms whose images lie 10.0 Å apart. There, at one mean-value k-point, away from Γ, VASP relaxed 20 defect structures with PBEsol, and then, with r²SCAN, the best at each charge that the defect held. A relaxation stops, often at its first step in the second functional, once it is predicted to gain under 4 meV more in the first or 8 meV in the second, and that gain is counted. One that runs out of steps may have up to 50 meV left. The size correction (after Kumagai and Oba) uses a static permittivity of 7.8. Of three sites it is on the one that is lowest at a charge of +1, by 0.09 and 0.48 eV in PBEsol. Its other charges were started only there, and on another site its levels may differ.", "The remaining notes are on the crystal's structure and ground state.", "The gap in r²SCAN is typically 20 to 30% too narrow, by our tests."], "caution": "Some of these results are doubtful; see the notes after them.", "structure": {"cell": {"a": 7.136, "c": 6.996}, "sites": [["Ba", "3a", 0.3939, 0, "2/3"], ["B", "3a", 0.9069, 0, "2/3"], ["P", "3b", 0.3891, 0, "1/6"], ["O", "3b", 0.9596, 0, "1/6"], ["O", "6c", 0.1391, 0.3216, 0.9633], ["O", "6c", 0.1433, 0.5702, 0.7006]], "relaxed_in": "r²SCAN", "starting_structure": "a measured one from the Crystallography Open Database"}, "values": {"host_band_gap_eV": 7.53, "stable_charges": [1, -1], "further_charges_may_be_stable": true, "transition_levels": [{"charges": "+1/-1", "above_valence_band_eV": 4.29, "below_conduction_band_eV": 3.25}], "formation_energy_with_fermi_level_at_valence_band_top_eV": {"+1": -2.34, "0": 2.6, "-1": 6.23}, "formation_energy_with_fermi_level_in_mid_gap_eV": 1.42, "growth_for_these_energies": {"favours_the_defect": "most", "chemical_potentials_from_elements_at_0_K_eV": {"F": -3.77, "O": -3.29}, "in_equilibrium_with": ["elemental P", "solid BPO₄ from the Materials Project", "solid Ba₂P₂O₇ from the Materials Project", "solid BaBOF₃"]}}, "ground_state": {"method": "r²SCAN", "program": "our DFT code", "energy_above_hull_meV_per_atom": 0, "magnetic_order": "none"}, "notes_on_the_results": {"notes": ["Aligned by the mean electrostatic potential, HSE06's valence-band top lies 0.85 eV below r²SCAN's, and its conduction-band bottom 0.31 eV above r²SCAN's, whose gap is 6.37 eV with the supercell's settings. Unless it is said below, a deep level stays put while those edges move, so its depth changes by that edge's shift.", "The level (+1/−1) takes more than one electron at once (negative U), and there the charge 0 lies 0.66 eV higher.", "At a charge of +1, it has 1 P at 1.58 Å, where O had 1 P at 1.50 Å. At a charge of −1, it has 2 Ba at 2.48 to 2.55 Å, 3 O at 2.52 to 2.90 Å and 2 P at 2.57 to 2.70 Å, where O had 1 P at 1.50 Å and 1 O at 2.48 Å, and lies 1.0 Å off the site, and one O atom has moved 0.8 Å away from the defect's site. At a charge of −3, it has 4 O at 2.41 to 2.73 Å, 2 P at 2.48 to 2.61 Å and 3 Ba at 2.56 to 2.88 Å, where O had 1 P at 1.50 Å, 1 O at 2.54 Å and 2 Ba at 2.68 to 2.82 Å, and lies 1.3 Å off the site, and one P atom has moved 0.8 Å off its site.", "The following capture's numbers are only for information, and aren't settled, since the energy of one of its two charges isn't. At a charge of −3 the defect can capture a hole from the valence-band top, which frees 6.46 eV. The atoms then move, by 4.1 amu^½ Å in mass-weighted distance, and give 1.16 eV to phonons, so the emission peaks at 5.30 eV. Of that relaxation, 0.36 eV is the correction for the cell's size, mostly for the ions' polarisation beyond it. The motion and its forces are only those within the cell. By the forces that set off that motion, the phonons' mean energy is 65 meV, and so the Huang–Rhys factor is 18. That makes the band 0.64 eV wide at half its height in the cold, and 0.70 eV at 300 K. The two states' parabolas cross 6.1 eV up, which is the classical barrier to capture without light. Any error in HSE06's gap passes into these energies. This capture is at the level (−2/−3), 6.46 eV above the valence-band top and 1.07 eV below the conduction-band bottom. That isn't among the levels above, since the state at a charge of −2 misses being stable by 0.09 eV where it comes nearest. In that state, with one unpaired electron and 54% of the atoms' spin on one P, it has 4 O at 2.49 to 2.84 Å, 2 P at 2.51 to 2.57 Å and 3 Ba at 2.57 to 2.86 Å, where O had 1 P at 1.50 Å, 1 O at 2.54 Å and 2 Ba at 2.68 to 2.82 Å, and lies 1.1 Å off the site.", "At a charge of −3, but for the move of the conduction-band bottom to HSE06's, electrons are bound hardly more deeply than in the perfect crystal, if at all, and may lie on the host. So that charge isn't counted. Whether a charge more negative than −1 is stable isn't known, since that turns on an energy that this method can't give.", "These numbers aren't settled, and are only for information. With the Fermi level at the valence-band top, the formation energy came out at 12.86 eV at a charge of −2 and 19.32 eV at −3. Counted from the valence-band top, the runs put the level (−1/−3) at 6.55 eV.", "F₂ and O₂ are taken as no richer than at 1000 K and 1 bar, and all else is at 0 K. With the Fermi level less than 2.34 eV above the valence-band top, or less than 1.30 eV below the conduction-band bottom, its energy is below zero, so it would form until it had pushed the Fermi level back.", "Only the nearest neighbours are listed, so longer bonds may be left out. HSE06 often makes so wide a gap too narrow, by a few tenths of an eV or, in the widest, by over 2 eV, so levels may lie further from one edge or both than is given, and one just inside the true gap may be missed. The edges' error also passes into the formation energies of charged states, and of those with a shallow or localised carrier."], "on_the_method": {"known_error": "Twenty donors' levels were 0.15 eV from measured ones on average, but the seven deeper than 0.1 eV were 0.4 off and the worst 1.4; formation energies were 0.5 eV off for Schottky and Frenkel pairs, nearly all in halides, and a like calculation of neutral oxygen vacancies was 0.8 eV off."}}, "run_times": {"this_property": ["Our DFT code, r²SCAN single point (24 atoms, 48 k-points): 18 s on 4 vCPUs (Intel Xeon Platinum 8375C).", "Our DFT code, HSE06 single point (24 atoms, 18 k-points): 37 s on 16 vCPUs (AMD EPYC).", "Our DFT code, r²SCAN single point with band energies (24 atoms, 80 k-points, bands at 4 k-points): 21 s on 4 vCPUs (Intel Xeon 6975P-C).", "Our DFT code, r²SCAN DFPT Γ-point phonons, permittivity and Born charges with their ground state (24 atoms, 48 k-points, further k-points of its own for the field's response): 55 s on 16 vCPUs (AMD EPYC).", "pydefect, finite-size charge corrections, 23 runs: 2 to 4 s each on 4 vCPUs, summing to 63 s.", "Its runs, timed or not, include those on the perfect crystal, and any on an element, but not those behind its hull of competing phases."]}}